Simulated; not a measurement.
{"formula": "Cr2ZrO8", "space_group": "P-3m1", "property": "Seebeck coefficient against doping and temperature", "of": {"carriers": "electrons"}, "method": {"name": "Boltzmann equation at a constant relaxation time, on HSE06's bands with spin–orbit coupling, as our own script fitted them to its levels and r²SCAN's", "program": "The DFT code and BoltzTraP2 26.3.1", "known_error": "In our only tests with gaps over 1 eV in r²SCAN, on three oxides and TiCoSb, whose gaps reach 2.2 eV, it fell short of all 14 measured coefficients, typically by a third."}, "notes": ["BoltzTraP2 interpolated the bands from 117 k-points that symmetry leaves distinct, and misses further points near the edges by about 4 meV.", "Each mass is that of one parabolic band with as many electrons and the same conductivity or Seebeck coefficient.", "The values without an axis are for grains of all orientations side by side.", "While one sign of carrier conducts, the coefficient depends on how the relaxation time changes with energy, and not on its length. The second set of values has scattering in proportion to the density of states, which in doped crystals missed measurements by more, nearly always falling short, and sometimes had the wrong sign.", "Doping only moves the Fermi level in the static crystal's bands, which is crude at 10²¹ per cm³. Phonon drag and polarons are left out, and whether the crystal can be so doped or so heated isn't calculated.", "The remaining notes are on the crystal's structure and ground state.", "The gap in r²SCAN+rVV10 is typically 20 to 30% too narrow, by our tests."], "caution": "Some of these results are doubtful; see the notes after them.", "structure": {"cell": {"a": 5.708, "c": 5.334}, "sites": [["Cr", "2d", "1/3", "2/3", 0.3172], ["Zr", "1a", 0, 0, 0], ["O", "2d", "1/3", "2/3", 0.6112], ["O", "6i", 0.1739, 0.8261, 0.2183]], "relaxed_in": "r²SCAN+rVV10", "starting_structure": "a guess, made by putting other elements into another crystal's structure, and relaxing or resizing it with learned potentials"}, "values": {"net_doping_per_cm3": [1e+18, 1e+19, 1e+20, 1e+21], "seebeck_coefficient_microvolt_per_K": {"300 K": [-602, -405, -222, -80], "600 K": [-706, -508, -313, -135], "900 K": [-758, -559, -362, -174]}, "seebeck_coefficient_with_scattering_by_density_of_states_microvolt_per_K": {"300 K": [-512, -318, -148, -49], "600 K": [-633, -436, -246, -92], "900 K": [-694, -496, -301, -124]}, "seebeck_coefficient_by_axis_microvolt_per_K": {"a": {"300 K": [-602, -406, -222, -81], "600 K": [-708, -510, -315, -137], "900 K": [-760, -561, -364, -176]}, "c": {"300 K": [-594, -397, -210, -56], "600 K": [-680, -482, -286, -106], "900 K": [-727, -529, -331, -144]}}, "conductivity_over_relaxation_time_1e18_per_ohm_m_s": {"300 K": [0.021, 0.21, 2.0, 20], "600 K": [0.02, 0.2, 1.9, 18], "900 K": [0.018, 0.18, 1.8, 17]}, "conductivity_over_relaxation_time_by_axis_1e18_per_ohm_m_s": {"a": {"300 K": [0.028, 0.28, 2.8, 27], "600 K": [0.027, 0.27, 2.7, 26], "900 K": [0.025, 0.25, 2.5, 24]}, "c": {"300 K": [0.0051, 0.051, 0.5, 3.9], "600 K": [0.0042, 0.042, 0.41, 3.3], "900 K": [0.0034, 0.034, 0.33, 2.8]}}, "fermi_level_above_the_conduction_band_bottom_eV": {"300 K": [-0.11, -0.05, 0.02, 0.15], "600 K": [-0.28, -0.16, -0.04, 0.13], "900 K": [-0.48, -0.3, -0.12, 0.09]}, "conductivity_mass_in_electron_masses": {"300 K": [1.4, 1.4, 1.4, 1.4], "600 K": [1.4, 1.4, 1.4, 1.5], "900 K": [1.6, 1.6, 1.6, 1.7]}, "seebeck_mass_in_electron_masses": {"300 K": [2.3, 2.3, 2.5, 2.8], "600 K": [2.6, 2.6, 2.6, 2.6], "900 K": [2.6, 2.6, 2.6, 2.5]}, "highest_power_factor_over_relaxation_time_1e10_W_per_m_K2_s": {"300 K": 13, "600 K": 34, "900 K": 51}, "doping_at_that_power_factor_per_cm3": {"300 K": 5e+20, "600 K": 8e+20, "900 K": 1e+21}, "seebeck_coefficient_at_that_power_factor_microvolt_per_K": {"300 K": -116, "600 K": -149, "900 K": -174}, "gap_of_these_bands_eV": 3.31}, "ground_state": {"method": "r²SCAN+rVV10", "program": "dft", "energy_above_hull_meV_per_atom": 0, "magnetic_order": "none"}, "notes_on_the_results": {"notes": ["The bands are r²SCAN's, corrected by a fit to HSE06's own levels at 69 k-points. Near the edges the fit misses a point that is left out of it by about 9 meV, on average.", "The bands have a gap of 3.31 eV, against a gap of 2.29 eV in r²SCAN with spin–orbit coupling.", "Within 0.3 eV of their bottom, the conduction bands have minima at A (one valley) and at A (one valley, 0.04 eV higher). Valleys with a barrier of under 15 meV between them count as one.", "The highest power factor is sought among the dopings of 10¹⁷ to 10²¹ per cm³ that give the coefficient the carriers' own sign, and leave the Fermi level within 0.5 eV of the gap. At 900 K it is still rising at one of those limits."]}, "run_times": {"this_property": ["r²SCAN single point, 2 runs (11 atoms): 5 s (80 k-points) and 6 s (336 k-points) on 4 vCPUs (AMD EPYC).", "r²SCAN single point with band energies, 3 runs (11 atoms, 80 k-points): from 5 s (bands at 14 k-points) to 9 s (bands at 76 k-points) on 4 vCPUs (AMD EPYC), summing to 19 s.", "r²SCAN+SOC single point with band energies, 2 runs (11 atoms, 80 k-points): 21 s (bands at 42 k-points) and 33 s (bands at 115 k-points) on 16 vCPUs (Intel Xeon).", "r²SCAN+SOC single point with band energies (11 atoms, 80 k-points, bands at 7 k-points): 21 s on 4 vCPUs (Intel Xeon).", "Gaussian-process model of a hybrid's correction to the bands, 4 runs: 1 to 2 s each on 4 vCPUs (AMD EPYC), summing to 5 s.", "HSE06+SOC single point with band energies, 3 runs (11 atoms, 3×3×3 k-mesh, light settings): from 97 s (bands at 19 k-points) to 2.6 min (bands at 24 k-points) on 16 vCPUs (Intel Xeon), summing to 6.0 min.", "BoltzTraP2, band interpolation and Boltzmann transport (11 atoms, 10 bands, 117 irreducible k-points): 5 s on 4 vCPUs (AMD EPYC).", "BoltzTraP2, band interpolation and search for valleys (11 atoms, 10 bands, 117 irreducible k-points): 3 s on 4 vCPUs (AMD EPYC).", "Together these used 1.9 vCPU-hours."]}}